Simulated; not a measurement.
{"formula": "CaAgSF", "space_group": "P4/nmm", "property": "relaxed structure and formation energy", "method": {"name": "r²SCAN", "program": "dft", "known_error": "On compounds other than oxides and halides in our tests, it missed measured formation enthalpies by 0.06 eV per atom and volumes by 1.6% on average. Its competing phases and elements may have used any of our builds. Put on one zero, their energies agreed within 0.13 meV per atom in nine of ten, but about one magnetic run in fifty ended in another state."}, "notes": ["A learned potential took the relaxation's first steps, and DFT finished it. No distortion of lower symmetry was looked for, except any that an order of spins or orbitals brings, so the crystal may be unstable against one.", "The hull is built from a list of measured and predicted phases of these elements, in the same method. Most of those were relaxed by a learned potential and then loosely by DFT, which in a few left the potential's cell as it was.", "In our tests the cohesive energies of 22 transition metals missed by 0.4 eV per atom on average, and a compound carries its elements' errors in proportion.", "The formation energy is relative to fcc Ag, fcc Ca, orthorhombic S₈ and F₂ molecules.", "Our list of phases has no other structure of this formula, so none was compared.", "r²SCAN puts Cu's and Ag's filled d levels too high, so such a compound's gap is typically 0.6 to 1.1 eV too narrow, and can close."], "structure": {"origin_choice": 2, "cell": {"a": 3.913, "c": 8.941}, "sites": [["Ag", "2a", 0.75, 0.25, 0], ["Ca", "2c", 0.25, 0.25, 0.3554], ["S", "2c", 0.25, 0.25, 0.7931], ["F", "2b", 0.75, 0.25, 0.5]], "relaxed_in": "r²SCAN", "before_relaxation": {"source": "a calculated one from the Alexandria database", "space_group": "P4/nmm", "origin_choice": 2, "cell": {"a": 3.965, "c": 8.949}, "sites": [["Ag", "2a", 0.75, 0.25, 0], ["Ca", "2c", 0.25, 0.25, 0.3535], ["S", "2c", 0.25, 0.25, 0.794], ["F", "2b", 0.75, 0.25, 0.5]]}}, "values": {"formation_energy_eV_per_atom": -2.215, "energy_above_hull_meV_per_atom": 39, "cohesive_energy_eV_per_atom": 4.41, "band_gap_eV": 1.71, "gap_is_direct": true, "least_direct_gap_eV": 1.71, "density_g_per_cm3": 4.83, "volume_Å3_per_atom": 17.11, "magnetic_order": "none", "dimensions_of_bonding": 3, "is_polar": false, "nearest_neighbours_Å": {"Ca–F": 2.35, "Ag–S": 2.69}, "neighbours": {"Ag": "4 S at 2.69 Å and 4 Ag at 2.77 Å [AgS₄ tetrahedron, angles 93 to 118°]", "Ca": "4 F at 2.35 Å and 4 S at 3.07 Å", "S": "4 Ag at 2.69 Å and 4 Ca at 3.07 Å", "F": "4 Ca at 2.35 Å"}, "shortest_distances_of_other_pairs_Å": {"Ag–Ca": 3.73, "Ca–Ca": 3.79}, "lowest_mixture_of_other_formulas": [{"formula": "Ag2S", "space_group": "Cmcm", "share_of_atoms": 0.375, "formation_energy_eV_per_atom": -0.125, "structure_is_from": "the Materials Project"}, {"formula": "CaF2", "space_group": "Fm-3m", "share_of_atoms": 0.375, "formation_energy_eV_per_atom": -4.245, "structure_is_from": "the Materials Project"}, {"formula": "CaS", "space_group": "Fm-3m", "share_of_atoms": 0.25, "formation_energy_eV_per_atom": -2.461, "structure_is_from": "the Materials Project"}], "energy_above_that_mixture_meV_per_atom": 39}, "notes_on_the_results": {"notes": ["Through its 4 S, Ag shares edges with 4 Ag and 4 Ca, and corners with 4 Ag (Ag–S–Ag 93°) and 8 Ca. Through its 4 S and 4 F, Ca shares faces with 4 Ca, edges with 4 Ag and 4 Ca, and corners with 8 Ag and 4 Ca.", "No moments survive from a start with parallel spins.", "The band gap is direct, at Γ."]}, "run_times": {"relaxation_and_ground_state": ["The learned potential PET-MAD, first guess at the structure, which DFT may not use (8 atoms): 13 s on 4 vCPUs (AMD EPYC).", "r²SCAN single point, 2 runs (8 atoms): 7 s (64 k-points, spin-polarised) and 9 s (294 k-points) on 4 vCPUs (AMD EPYC).", "r²SCAN relaxation (8 atoms, 64 k-points, 6 steps): 9 s on 4 vCPUs (AMD EPYC).", "r²SCAN single point with band energies, 2 runs (8 atoms, 64 k-points): 6 s (bands at 3 k-points) and 10 s (bands at 63 k-points) on 4 vCPUs (AMD EPYC).", "Together these used 3.6 vCPU-minutes."]}}